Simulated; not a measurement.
{"formula": "C12H8CoN4", "space_group": "C2/c", "property": "Bader charges", "method": {"name": "r²SCAN+rVV10, with Bader's analysis of the density", "program": "our DFT code", "known_error": "In our tests on over 100 crystals, our DFT code's and VASP's mean charges of an element differed by 0.01 e in the median, and by about 0.3 e at most, in perchlorates, where our DFT code's match a calculation with all the electrons."}, "notes": ["Sites are numbered by element in the order of the structure's list, and are given only where an element's atoms differ by 0.05 e or more.", "A Bader charge is not an oxidation state: in a salt it's usually smaller, and in an alloy it also counts how the atoms share the space.", "Our own script averages the atoms' charges, and gives any maximum of the density on a bond between two like atoms of a non-metal or metalloid to those atoms.", "The remaining notes are on the crystal's structure and ground state.", "Without a U, the gap in r²SCAN+rVV10 of a compound with moments on an open d shell can be several times too narrow.", "r²SCAN+rVV10 can choose the wrong magnetic order, or give one to a crystal that really has none."], "caution": "The crystal's structure or ground state is in some doubt; see the notes after the results.", "structure": {"cell": {"a": 24.737, "b": 5.818, "c": 7.145, "beta": 93.62}, "sites": [["Co", "4e", 0, 0.0514, 0.25], ["C", "8f", 0.0942, 0.3078, 0.3955], ["C", "8f", 0.107, 0.1382, 0.6689], ["C", "8f", 0.135, 0.2527, 0.5331], ["C", "8f", 0.1936, 0.2588, 0.5208], ["C", "8f", 0.2197, 0.4346, 0.4283], ["C", "8f", 0.225, 0.074, 0.5921], ["N", "8f", 0.0464, 0.2215, 0.4416], ["N", "8f", 0.0544, 0.1176, 0.6134], ["H", "8f", 0.0977, 0.3894, 0.2608], ["H", "8f", 0.1224, 0.0718, 0.8028], ["H", "8f", 0.1966, 0.4187, 0.8745], ["H", "8f", 0.2058, 0.0679, 0.1606]], "relaxed_in": "r²SCAN+rVV10", "starting_structure": "a measured one, of the deuterated compound, from the Crystallography Open Database"}, "values": {"mean_charges_e": {"Co": 1.27, "C": 0.13, "N": -0.85, "H": 0.08}, "charges_of_unlike_sites_e": {"C1": 0.44, "C2": 0.44, "C3": -0.03, "C4": -0.01, "C5": -0.03, "C6": -0.04}, "mean_basin_volumes_Å3": {"Co": 12.6, "C": 10.4, "N": 13.5, "H": 6.4}}, "ground_state": {"method": "r²SCAN+rVV10", "program": "our DFT code", "energy_above_hull_meV_per_atom": 239, "magnetic_order": "antiferromagnetic"}, "notes_on_the_results": {"notes": ["The basins leave out 5% of the cell, where the density is under 0.001 electrons per bohr³.", "The remaining notes are on the crystal's structure and ground state.", "Its volume ends 12% smaller and its cell's b ends 13% shorter than in the measured structure from which it began, which is beyond the usual error."]}, "run_times": {"this_property": ["Our DFT code, r²SCAN+rVV10 single point with Bader charges (50 atoms, 80 k-points, spin-polarised): 1.7 min on 16 vCPUs (AMD EPYC)."]}}